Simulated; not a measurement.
{"formula": "Hf2ON2", "space_group": "P1", "property": "electric field gradients and quadrupole couplings", "method": {"name": "r²SCAN", "program": "dft", "known_error": "In our tests on 74 crystals, 83 quadrupole couplings of various elements lay typically 10% from the measured ones, and within 25% four times in five, though small ones can be far off."}, "notes": ["The gradients are for atoms at rest. Vzz is the tensor's principal value of largest size. A coupling is the size of eQVzz/h, for the isotope's tabulated quadrupole moment Q (Stone, IAEA, INDC(NDS)-0833, 2021). A site's number counts its element's sites in the structure's order.", "Spin–orbit coupling is left out, which can move the gradients at and beside Hf. In our tests it moved some heavy elements' by next to nothing, and Bi's in Bi₂Se₃ by over half.", "The remaining notes are on the crystal's structure and ground state.", "The gap in r²SCAN is typically 20 to 30% too narrow, by our tests."], "caution": "The crystal's structure or ground state is in some doubt; see the notes after the results.", "structure": {"cell": {"a": 5.388, "b": 6.442, "c": 6.98, "alpha": 76.74, "beta": 89.69, "gamma": 89.96}, "sites": [["Hf", "1a", 0, 0, 0], ["Hf", "1a", 0.0111, 0.4998, -0.0018], ["Hf", "1a", 0.0634, 0.6369, 0.4534], ["Hf", "1a", 0.0675, 0.1341, 0.4571], ["Hf", "1a", 0.4953, 0.9512, 0.1951], ["Hf", "1a", 0.5134, 0.4507, 0.191], ["Hf", "1a", 0.5733, 0.8139, 0.7432], ["Hf", "1a", 0.6089, 0.3218, 0.7158], ["O", "1a", 0.3228, 0.3772, 0.4931], ["O", "1a", 0.3526, 0.0428, 0.8511], ["O", "1a", 0.3565, 0.5305, 0.8466], ["O", "1a", 0.8513, 0.9175, 0.3378], ["N", "1a", 0.2242, 0.7083, 0.1564], ["N", "1a", 0.2257, 0.2119, 0.1605], ["N", "1a", 0.3409, 0.8768, 0.4857], ["N", "1a", 0.7223, 0.7373, 0.0413], ["N", "1a", 0.7289, 0.2456, 0.0271], ["N", "1a", 0.82, 0.4028, 0.3766], ["N", "1a", 0.8445, 0.0607, 0.7147], ["N", "1a", 0.8471, 0.5818, 0.7126]], "relaxed_in": "r²SCAN", "starting_structure": "a calculated one from the Materials Project"}, "values": {"sites": {"Hf1": {"Vzz_1e21_V_per_m2": -20.9, "asymmetry": 0.18, "isotope": "177Hf", "quadrupole_coupling_size_MHz": 1704, "highest_NQR_line_MHz": 364}, "Hf2": {"Vzz_1e21_V_per_m2": -25.8, "asymmetry": 0.42, "isotope": "177Hf", "quadrupole_coupling_size_MHz": 2102, "highest_NQR_line_MHz": 442}, "Hf3": {"Vzz_1e21_V_per_m2": 28.4, "asymmetry": 0.65, "isotope": "177Hf", "quadrupole_coupling_size_MHz": 2318, "highest_NQR_line_MHz": 475}, "Hf4": {"Vzz_1e21_V_per_m2": 28.0, "asymmetry": 0.64, "isotope": "177Hf", "quadrupole_coupling_size_MHz": 2279, "highest_NQR_line_MHz": 467}, "Hf5": {"Vzz_1e21_V_per_m2": -21.1, "asymmetry": 0.24, "isotope": "177Hf", "quadrupole_coupling_size_MHz": 1716, "highest_NQR_line_MHz": 366}, "Hf6": {"Vzz_1e21_V_per_m2": -28.1, "asymmetry": 0.69, "isotope": "177Hf", "quadrupole_coupling_size_MHz": 2291, "highest_NQR_line_MHz": 466}, "Hf7": {"Vzz_1e21_V_per_m2": 24.8, "asymmetry": 0.54, "isotope": "177Hf", "quadrupole_coupling_size_MHz": 2020, "highest_NQR_line_MHz": 420}, "Hf8": {"Vzz_1e21_V_per_m2": 15.9, "asymmetry": 0.16, "isotope": "177Hf", "quadrupole_coupling_size_MHz": 1292, "highest_NQR_line_MHz": 276}, "O1": {"Vzz_1e21_V_per_m2": 0.62, "asymmetry": 0.42, "isotope": "17O", "quadrupole_coupling_size_MHz": 0.385, "highest_NQR_line_MHz": 0.112}, "O2": {"Vzz_1e21_V_per_m2": 1.98, "asymmetry": 0.77, "isotope": "17O", "quadrupole_coupling_size_MHz": 1.23, "highest_NQR_line_MHz": 0.337}, "O3": {"Vzz_1e21_V_per_m2": 1.72, "asymmetry": 0.72, "isotope": "17O", "quadrupole_coupling_size_MHz": 1.07, "highest_NQR_line_MHz": 0.296}, "O4": {"Vzz_1e21_V_per_m2": 1.66, "asymmetry": 0.75, "isotope": "17O", "quadrupole_coupling_size_MHz": 1.03, "highest_NQR_line_MHz": 0.283}, "N1": {"Vzz_1e21_V_per_m2": -2.69, "asymmetry": 0.14, "Vzz_axis": "towards a neighbouring Hf", "isotope": "14N", "quadrupole_coupling_size_MHz": 1.33, "highest_NQR_line_MHz": 1.04}, "N2": {"Vzz_1e21_V_per_m2": -2.87, "asymmetry": 0.15, "Vzz_axis": "towards a neighbouring Hf", "isotope": "14N", "quadrupole_coupling_size_MHz": 1.42, "highest_NQR_line_MHz": 1.12}, "N3": {"Vzz_1e21_V_per_m2": -1.05, "asymmetry": 0.66, "Vzz_axis": "towards a neighbouring Hf", "isotope": "14N", "quadrupole_coupling_size_MHz": 0.517, "highest_NQR_line_MHz": 0.473}, "N4": {"Vzz_1e21_V_per_m2": -2.87, "asymmetry": 0.14, "Vzz_axis": "towards a neighbouring Hf", "isotope": "14N", "quadrupole_coupling_size_MHz": 1.42, "highest_NQR_line_MHz": 1.11}, "N5": {"Vzz_1e21_V_per_m2": -2.22, "asymmetry": 0.22, "Vzz_axis": "at 72° to its shortest bond (to Hf)", "isotope": "14N", "quadrupole_coupling_size_MHz": 1.1, "highest_NQR_line_MHz": 0.883}, "N6": {"Vzz_1e21_V_per_m2": 2.84, "asymmetry": 0.2, "Vzz_axis": "at 83° to its shortest bond (to Hf)", "isotope": "14N", "quadrupole_coupling_size_MHz": 1.41, "highest_NQR_line_MHz": 1.12}, "N7": {"Vzz_1e21_V_per_m2": -1.17, "asymmetry": 0.79, "Vzz_axis": "towards a neighbouring Hf", "isotope": "14N", "quadrupole_coupling_size_MHz": 0.578, "highest_NQR_line_MHz": 0.548}, "N8": {"Vzz_1e21_V_per_m2": -1.38, "asymmetry": 0.8, "Vzz_axis": "towards a neighbouring Hf", "isotope": "14N", "quadrupole_coupling_size_MHz": 0.683, "highest_NQR_line_MHz": 0.648}}}, "ground_state": {"method": "r²SCAN", "program": "dft", "energy_above_hull_meV_per_atom": 72, "magnetic_order": "none"}, "notes_on_the_results": {"notes": ["By Löwdin's projections, N2's p orbital along the axis of Vzz holds 1.50 electrons, and the two across it 1.40 each on average; N4's p orbital along the axis of Vzz holds 1.50 electrons, and the two across it 1.40 each on average; N6's p orbital along the axis of Vzz holds 1.37 electrons, and the two across it 1.46 each on average. These counts move charge from anions to cations, so they compare only between sites with like neighbours, and to about 0.03 electron. In our tests an imbalance of under 0.2 electron followed the gradient poorly.", "The remaining notes are on the crystal's structure and ground state.", "The crystal lies 72 meV per atom above another structure of this formula, one from the Materials Project in space group P1 too but with its atoms arranged differently."]}, "run_times": {"this_property": ["r²SCAN single point with electric field gradients (20 atoms, 168 k-points): 18 s on 16 vCPUs (AMD EPYC).", "r²SCAN single point (20 atoms, 168 k-points): 61 s on 16 vCPUs (Intel Xeon).", "Together these used 21 vCPU-minutes."]}}